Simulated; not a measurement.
{"formula": "InAl(BO3)2", "space_group": "R-3", "property": "band gap under pressure", "method": {"name": "r²SCAN, from cells of slightly less and more volume with the shape and atoms relaxed, at 0 K", "program": "dft", "known_error": "In our tests of r²SCAN on nine mostly stiff crystals without moments, the gap's dE/d ln V was on average 1.0 eV from the measured one and its dE/dP 7 meV per GPa, though a soft crystal's error per GPa can be many times that."}, "notes": ["The remaining notes are on the crystal's structure and ground state.", "The gap in r²SCAN is typically 20 to 30% too narrow, by our tests."], "structure": {"cell": {"a": 4.647, "c": 14.637}, "sites": [["In", "3a", 0, 0, 0], ["Al", "3b", 0, 0, 0.5], ["B", "6c", 0, 0, 0.2421], ["O", "18f", 0.0233, 0.387, 0.9103]], "relaxed_in": "r²SCAN", "starting_structure": "a calculated one, made by putting other elements into a structure from the Materials Project or the Crystallography Open Database and relaxing it with the learned potential PET-OMat"}, "values": {"gap_slope_with_pressure_meV_per_GPa": 56.0, "gap_slope_with_log_volume_eV": -10.7, "least_direct_gap_slope_with_log_volume_eV": -10.8, "hydrostatic_bulk_modulus_GPa": 192}, "ground_state": {"method": "r²SCAN", "program": "dft", "energy_above_hull_meV_per_atom": 0, "band_gap_eV": 4.83, "magnetic_order": "none"}, "notes_on_the_results": {"notes": ["With 2% less and more volume (steps of 0.02 in ln V), and the shape and atoms relaxed, the pressure changes by +4.00 and −3.67 GPa, which is a bulk modulus of 192 GPa. Each 1% of volume changes a by 0.23% and c by 0.54%.", "The r²SCAN gap changes by +215 meV when squeezed and by −215 meV when stretched, so dE/d ln V is −10.73 eV and dE/dP is 56.0 meV per GPa.", "The least direct gap changes by +217 meV when squeezed and by −215 meV when stretched, so its dE/d ln V is −10.81 eV and its dE/dP is 56.4 meV per GPa."]}, "run_times": {"this_property": ["r²SCAN relaxation in a fixed cell, 5 runs (10 atoms, 448 k-points): from 6 s (1 step) to 11 s (2 steps) on 16 vCPUs (AMD EPYC), summing to 43 s.", "r²SCAN single point with band energies, 3 runs (10 atoms, 100 k-points, bands at 37 k-points): 6 s each on 4 vCPUs (AMD EPYC), summing to 18 s.", "Together these used 13 vCPU-minutes."]}}